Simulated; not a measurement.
{"material": "amorphous Si₅₆Li₂₉Y₁₅ oxide", "nominal_atomic_percent": {"Li": 11.65, "O": 59.84, "Si": 22.49, "Y": 6.02}, "how_its_cells_were_made": "The learned potential PET-MAD-S 1.6 cooled 6 melts of about 102 atoms (starting temperature 3800 to 4300 K) at 110 to 120 K/ps, with its pressure corrected to DFT's, to 45% of their starting temperature, and then to 300 K in a few ps. VASP, in r²SCAN+rVV10 without spin, then relaxed each glass's atoms and volume at 0 K. Springs kept the hot anions from pairing. So fast a quench leaves more disorder than a real glass has, and the composition may really crystallise or unmix.", "cells": 6, "density": {"method": "The volume that VASP's r²SCAN+rVV10 gave after the learned potential's quench.", "known_error": "It was 4% from the measured density (root mean square) in 45 oxide glasses and dense films.", "g_per_cm3": 2.95}, "thermal_conductivity": {"method": "Calculated by the harmonic theory of Allen and Feldman, in r²SCAN+rVV10 without spin, by our plane-wave PAW DFT code. That relaxed each cell's atoms again at its volume, to 0.003 eV/Å, and found its force constants by perturbation theory, at 500 eV and Γ. They were interpolated to 4×4×4 wavevectors, with the long-ranged forces of the Born charges. A mode's diffusivity sums its couplings to the others by the heat flux, and we gave that sum's delta function a Gaussian's standard deviation of 1.3 to 1.4 meV, which is four spacings of the lower half of the modes. The modes have Bose–Einstein statistics, and the structure is frozen at every temperature. Anharmonicity, the long free paths of sound waves, any electrons' heat and a film's interfaces are left out.", "known_error": "It usually reads low, and it failed its check on films. For about 55 bulk oxide glasses at room temperature, it gave a median 0.8 of the measured value, and 0.65 to 1.1 for eight in ten. About a quarter of those were measured as diffusivities, which we multiplied by our own heat capacities. For 19 oxide and nitride films the median was 0.8 too, but that range was 0.5 to 1.6, and it predicted the changes between one laboratory's films no better than assuming none. In–Zn and In–Ga–Zn oxides read 0.45 to 0.75, and no oxide of Hf or Zr could be checked. Other temperatures are nearly unchecked, and the cold values can be much lower still, as Si₃N₄'s was at 100 K.", "numerical_tests": "In tests on three to fourteen oxide cells each, other k-points, a higher cutoff or HSE06 moved the value at 300 K by under 2%. Twice the atoms moved Al₂O₃'s by 2%, and SiO₂'s by −1 ± 8%. VASP's force constants, with our own sum, agreed within 3% in two cells.", "at_300_k_w_per_m_k": 0.87, "its_standard_error_over_the_cells": 0.02, "by_cell_at_300_k_w_per_m_k": {"1": 0.853, "2": 0.907, "3": 0.899, "4": 0.823, "5": 0.815, "6": 0.921}, "thermal_diffusivity_at_300_k_mm2_per_s": 0.403, "by_temperature_w_per_m_k": {"100 K": 0.431, "150 K": 0.602, "200 K": 0.721, "250 K": 0.807, "300 K": 0.87, "400 K": 0.954, "500 K": 1.01, "600 K": 1.04}}, "minimum_thermal_conductivity": {"method": "Cahill and Pohl's formula, for comparison, with the speeds of sound from Voigt's averages of VASP's r²SCAN+rVV10 elastic constants. For those a learned potential proposed how the ions follow a strain.", "known_error": "For about 75 oxides and nitrides, the value at 300 K was a median 1.0 times the measured one, and 0.7 to 1.6 for eight in ten. Such cells' Young's moduli average about a fifth under the measured ones, so the speeds are probably a tenth low.", "longitudinal_and_transverse_speeds_km_per_s": [5.75, 3.22], "at_300_k_w_per_m_k": 1.1, "at_high_temperature_w_per_m_k": 1.3}, "thermodynamics": {"method": "Our harmonic sums over the same r²SCAN+rVV10 modes of our DFT code, at constant volume.", "known_error": "They weren't checked against measurements. They leave out anharmonicity, expansion, the glass transition and the configurational entropy.", "heat_capacity_j_per_g_k": {"100 K": 0.268, "150 K": 0.423, "200 K": 0.55, "250 K": 0.651, "300 K": 0.733, "400 K": 0.851, "500 K": 0.927, "600 K": 0.978}, "vibrational_entropy_at_300_k_j_per_k_and_mole_of_atoms": 15.6, "zero_point_energy_mev_per_atom": 91.5}, "vibrations": {"method": "Our sums over the same harmonic r²SCAN+rVV10 modes and Allen–Feldman diffusivities of our DFT code, with the cells pooled. A participation ratio is 1 where all atoms share a mode's energy equally.", "known_error": "They weren't checked against measurements. In four cells of various glasses, VASP's wavenumbers agreed within about 5 cm⁻¹ (root mean square). So small a cell describes the lowest band poorly, and overstates a localised mode's participation ratio.", "columns": ["per cent of the modes", "their mean diffusivity in mm²/s", "per cent of the conductivity at 300 K", "their mean participation ratio at Γ", "per cent of the infrared intensity at Γ, by the Born charges of every cell"], "by_wavenumber_per_cm": {"0 to 100": [5.8, 0.813, 18.0, 0.33, 0.5], "100 to 200": [13.8, 0.55, 27.9, 0.4, 2.5], "200 to 300": [14.3, 0.391, 19.1, 0.41, 5.7], "300 to 400": [13.8, 0.338, 14.2, 0.42, 6.7], "400 to 500": [12.8, 0.321, 10.9, 0.41, 13.3], "500 to 600": [8.6, 0.255, 4.9, 0.34, 6.7], "600 to 700": [5.1, 0.156, 1.4, 0.23, 3.0], "700 to 800": [4.6, 0.158, 1.1, 0.22, 4.1], "800 to 900": [3.4, 0.069, 0.3, 0.1, 8.0], "900 to 1000": [6.7, 0.143, 0.8, 0.15, 22.4], "1000 to 1100": [7.3, 0.215, 1.0, 0.18, 18.9], "1100 to 1200": [3.3, 0.259, 0.4, 0.11, 7.7], "1200 to 1300": [0.3, 0.116, 0.0, 0.03, 0.5]}}, "dielectric_response": {"method": "Perturbation theory in r²SCAN+rVV10 by our DFT code, on a shifted 2×2×2 mesh, with the ions' part from the harmonic modes at Γ. One soft mode can dominate that part in a cell, so these are medians over every cell.", "known_error": "These weren't themselves checked against measurements. In 356 oxide cells both constants were a median 2% above those of a method in VASP, whose static constant erred by about 25% against measured oxides. That one was 1.6 to 1.8 times too high for five of nine films with much La or Zr, and only 0.4 to 0.6 of the four highest measured constants, those of Nb₂O₅, SrTa₂O₆, LaLuO₃ and a bismuth borate.", "electronic_dielectric_constant": 2.6, "static_dielectric_constant": 7.63, "mean_born_charges_e": {"Li": 1.07, "O": -1.76, "Si": 3.16, "Y": 3.58}}, "run_times": ["r²SCAN+rVV10 relaxation, perturbation theory with a field and Allen–Feldman sums in our DFT code, 6 runs (100 to 102 atoms): 397 to 616 s each on 16 vCPUs (AMD EPYC)."]}